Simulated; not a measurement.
{"reaction": "[ZrCl(OH)(H₂O)₆]²⁺ + Cl⁻ + H⁺ ⇌ [ZrCl₂(H₂O)₆]²⁺ + H₂O", "what": "Exchange of hydroxide, oxide or water for Cl⁻, and a proton, to give Zr(IV) with 2 × chloride, at a net charge of +2", "ligand": {"name": "chloride", "as_a_neutral_molecule": "HCl", "SMILES_without_its_movable_protons,_and_with_its_donors_numbered": "[Cl-:1]"}, "about": "An equilibrium in water at 25 °C and infinite dilution, of the sort that decides what wet etches, cleans and polishes dissolve and keep in solution. A complex here has one central atom, and is given in its lowest form found, with whatever number of bound waters that has. Ions and ligands are crossed to fill series, so many of these species would really precipitate, polymerise or react further, or form too slowly to be seen, and none of that is considered.", "series": ["Exchange of hydroxide, oxide or water for Cl⁻, and a proton, to give M(IV) with 2 × chloride, at a net charge of +2", "Exchange of hydroxide, oxide or water for L, with a charge of −1, and a proton, to give Zr(IV) with 2 × L, at a net charge of +2", "Exchange of hydroxide, oxide or water for Cl⁻, and a proton, to give Zr(IV) with n × chloride, at a net charge of +2", "Exchange of hydroxide, oxide or water for Cl⁻, and a proton, to give Zr(IV) with 2 × chloride, at a net charge of q"], "method": {"solvent": "There are two models of the water, both inside a continuum. The fuller one gives each solute 12 explicit outer waters, beyond any that are bound to its centre. The other has no outer waters. The continuum has no hydrogen bonds, and hydrates small or highly charged ions too weakly, so without outer waters a reaction that neutralises charge is often too favourable by many powers of ten.", "structures": "The learned potential OrbMol-v2, with a cheap continuum and corrections from DFT, searched the number of bound waters, the donors, the protons' places, the shape and the conformation. The lowest forms were then relaxed in B3LYP-D4 by PySCF, in C-PCM water with SMD's radii, with def2-SVP on H to F, def2-TZVP on heavier atoms (less the main groups' f functions), and diffuse functions on N, chalcogens and halogens. They were ranked by their free energy in ωB97M-V, the main method, less 8 kJ/mol for each bound water, which is our estimate of its gain from outer waters. The lowest was given outer waters, as were any close second and any likely form with one or two more bound waters, which may last only among outer ones. The lowest of those was then taken, by that method and the potential's vibrations, or by DFT's own where those were in doubt. It's used in every method. The model with no outer waters uses the form from which that cluster was begun, which needn't be its own lowest. Except under its clusters, a species is described below as it is with no outer waters.", "outer_waters": "The learned potential searched about 250 arrangements of the outer waters on that form, and B3LYP-D4 relaxed the whole of the likeliest cluster in which the solute keeps its protons and ligands. Its vibrations are from one-sided differences of DFT's forces, less the potential's estimate of their anharmonic error. A solute X has the chemical potential of X(H₂O)₁₂, less that of (H₂O)₁₂ at a twelfth of the liquid's concentration. One minimum so stands for the liquid's many arrangements. Bound waters may come off as it relaxes, which leaves more than 12 outer ones, and those further ones are subtracted at water's own chemical potential. The solute's conformation isn't searched again among the waters, so it may keep an inner hydrogen bond that they would really open. A free ligand, or an ion with only water's ligands, usually has the mean of two or three independent searches. Any CCSD(T) value with outer waters is ωB97M-V's, plus what CCSD(T) changes in the reaction without them, in which each proton is for this counted as H₃O⁺ less H₂O. There is none if a species has another form among the waters.", "free_energies": "All methods share the terms for nuclear motion: a rigid rotor with B3LYP-D4's unscaled harmonic vibrations, from differences of its forces, with Grimme's free-rotor entropy for modes under about 100 cm⁻¹. Small imaginary wavenumbers, which waters' nearly free turns often give, count as real. The terms include the spin's multiplicity and the symmetry number, which for a complex and its clusters is that of its donors on the nearest ideal polyhedron, halved if it's chiral and its ligand isn't. A linear complex has the whole molecule's, if that is larger. Other forms, conformers and orbital degeneracy aren't counted. Solutes are at 1 mol/L, and water is the pure liquid.", "stand_ins": "So it searched again, with a closed-shell element standing in for the centre, for the outer waters of [ZrCl(OH)(H₂O)₆]²⁺, and for the outer waters of [ZrCl₂(H₂O)₆]²⁺. DFT relaxed both results with the real element, and the second was taken if it was clearly lower or a new form.", "energies": "Final energies are single points by PySCF, in the def2-TZVPD basis with density fitting, in SMD's continuum of water at 25 °C, with SMD18's radii for Br and I and at least 2 Å for each metal. Elements past Kr have def2's scalar-relativistic core potentials, and there is no other relativity, no spin–orbit coupling and no counterpoise correction. The second continuum is C-PCM, with 1.2 times the van der Waals radii (1.32 Å for H, and at least 2.4 Å for metals) and no surface tensions. The values in a vacuum are on the same structures. There most ions with two or more negative charges don't bind their last electrons, which only the basis holds in. CCSD(T) is a composite estimate of its basis limit in a vacuum, with ωB97M-V's solvation energy added: Hartree–Fock in quadruple zeta, MP2's correlation extrapolated from triple and quadruple zeta (both by PySCF), and Psi4's DLPNO-CCSD(T) less its local MP2 in triple zeta, with its normal cut-offs, but for a tight one on pairs and looser ones on triples. The bases are jun-cc-pV(n+d)Z for H, B to F and Al to Cl, cc-pwCVnZ for the d block, and aug-cc-pwCVnZ less its highest diffuse shell for the heavier p block, with core potentials from Cu on. The d block's outer cores and the heavier p block's d shells are correlated, and other cores are frozen. On 14 small reactions of ours, the local approximation was 0.014 eV (0.6% of their mean size) from canonical CCSD(T) on average, and at most 0.04 eV (3%), and bound every complex a little too weakly. ", "water": "With outer waters, a water molecule's chemical potential is the step from (H₂O)₁₂ to (H₂O)₁₃, by the means of about 16 searches of each. Without them, it's that of one molecule in the continuum, at 55.34 mol/L.", "protons": "With outer waters, the proton's chemical potential is calculated, as the step from (H₂O)₁₂ to H⁺(H₂O)₁₂. Without them it isn't calculated: its hydration free energy is −1112.5 kJ/mol, which Tissandier and colleagues derived from measurements (as given by Kelly, Cramer and Truhlar, J. Phys. Chem. B 111, 408).", "properties": "Charges, spins and Wiberg's bond orders are of ωB97M-V's orbitals in SMD, in intrinsic atomic orbitals that are built on the free atoms' Hartree–Fock orbitals. The frontier levels are that calculation's too, where the lowest empty one is often a diffuse state, and the dipole is about the centre of mass.", "tests": "Of 464 species that were searched again with twice the starts, 13 came out over 14 kJ/mol lower with outer waters, which is 2.5 powers of ten in a constant, and 13 as much higher. The largest fall was 25 kJ/mol. Of 925 searches of outer waters on ions that had several, 1 ended over 25 kJ/mol above their middle one, or the lower of two. Such a stray is left out, but wouldn't be noticed in a complex with a ligand, which nearly always has only one. In 189 reactions with no outer waters, ωB97M-V/def2-QZVPPD was 2.9 kJ/mol from the main method on average (4.2% of their free energies' mean size). In 189 reactions with no outer waters, ωB97M-V by Psi4 was 0.9 kJ/mol from the main method on average (1.3% of their free energies' mean size).", "runs": "The runs below include those on rival forms, whose warnings needn't apply to the forms that are used."}, "results": [{"model": "with 12 outer waters", "equation": "[ZrCl(OH)(H₂O)₆]²⁺ + Cl⁻ + H⁺ ⇌ [ZrCl₂(H₂O)₆]²⁺ + H₂O", "known_error": "We found too few measured constants of this sort to check it. As a rough guide, this is the check of our binding constants. Against 553 binding constants that were measured, or follow from measured constants, ωB97M-V's values with 12 outer waters were 2.5 powers of ten off on average (50% of their mean size), with a mean error of +1.8.", "scatter": "Independent searches of one solute's outer waters scatter by about 6 kJ/mol, which here is a standard deviation of about 1.5 in the value.", "log₁₀ K of exchange": {"ωB97M-V": -3.6, "PBE0-D3(BJ)": -3.7, "r²SCAN-D4": -5.1, "CCSD(T)": -1.5}, "agreement": "The 4 methods agree in sign, and span 3.6, or 100% of ωB97M-V's value. They share the structures and the model of the water, whose errors aren't in that spread."}, {"model": "with no outer waters", "equation": "[ZrCl(OH)(H₂O)₆]²⁺ + Cl⁻ + H⁺ ⇌ [ZrCl₂(H₂O)₆]²⁺ + H₂O", "known_error": "We found too few measured constants of this sort to check it. As a rough guide, this is the check of our binding constants. Against 553 binding constants that were measured, or follow from measured constants, ωB97M-V's values with no outer waters were 9.3 powers of ten off on average (185% of their mean size), with a mean error of +9.3.", "log₁₀ K of exchange": {"ωB97M-V": -0.2, "PBE0-D3(BJ)": 3.3, "r²SCAN-D4": 1.7, "LC-ωPBE-D3(BJ)": 3.4, "CCSD(T)": 3.6}, "agreement": "The 5 methods differ in sign, and span 3.8. They share the structures and the model of the water, whose errors aren't in that spread.", "in_another_continuum": {"ωB97M-V in C-PCM": -5.2}}], "free_energy's_parts_kJ_per_mol": {"ωB97M-V energy in a vacuum": -1356.9, "ωB97M-V SMD solvation": 192.1, "the protons' cited hydration": 1112.5, "B3LYP-D4 nuclear motion, with spin and symmetry": 53.3, "total with no outer waters": 1.0, "ωB97M-V change to the model with outer waters": 19.7, "total with 12 outer waters": 20.7}, "species": [{"species": "[ZrCl(OH)(H₂O)₆]²⁺", "spin": "singlet", "coordination_number": 8, "shape": "dodecahedral", "bonds_to_the_centre": [{"donor": "Cl", "B3LYP-D4_lengths_Å": [2.511], "ωB97M-V_bond_orders": [0.73]}, {"donor": "OH", "B3LYP-D4_lengths_Å": [1.97], "ωB97M-V_bond_orders": [0.96]}, {"donor": "H₂O", "B3LYP-D4_lengths_Å": [2.275, 2.28, 2.308, 2.32, 2.322, 2.378], "ωB97M-V_bond_orders": [0.36, 0.35, 0.34, 0.32, 0.34, 0.29]}], "ωB97M-V_charges_e": {"Zr": 1.69, "Cl": -0.51, "OH": -0.38, "H₂O, on average": 0.2}, "most_positive_proton": {"on": "O", "ωB97M-V_charge_e": 0.447, "B3LYP-D4_bond_length_Å": 0.972}, "ωB97M-V_levels_eV": {"highest filled": -10.751, "lowest empty": 0.313}, "ωB97M-V_dipole_D": 17.23, "ωB97M-V_SMD_solvation_energy_kJ_per_mol": -993.6, "CCSD_T1_diagnostic": 0.0143, "B3LYP-D4_zero_point_energy_kJ_per_mol": 430.4, "symmetry_number": 0.5, "searched": {"relaxations by the learned potential": 264, "constitutions ranked by DFT": 11, "forms that DFT began to relax": 7}, "other_forms": [{"form": "[ZrCl(OH)(H₂O)₅]²⁺", "spin": "singlet", "shape": "pentagonal bipyramidal", "donors": {"Cl": 1, "H₂O": 5, "OH": 1}, "free_energy_above_it_with_no_outer_waters_kJ_per_mol": {"ωB97M-V": -4.3, "PBE0-D3(BJ)": -10.1, "r²SCAN-D4": -3.2, "LC-ωPBE-D3(BJ)": -9.7}}, {"form": "[ZrCl(OH)(H₂O)₄]²⁺", "spin": "singlet", "shape": "octahedral", "donors": {"Cl": 1, "H₂O": 4, "OH": 1}, "free_energy_above_it_with_no_outer_waters_kJ_per_mol": {"ωB97M-V": 8.4, "PBE0-D3(BJ)": -2.3, "r²SCAN-D4": 11.1, "LC-ωPBE-D3(BJ)": -3.2}}], "forms_compared_with_outer_waters": {"about": "Each is from its own search, and as DFT left it. Their free energies are by ωB97M-V and the learned potential's vibrations, and are unsure by about 10 kJ/mol. ", "forms": [{"form": "[ZrCl(OH)(H₂O)₆]²⁺", "spin": "singlet", "shape": "dodecahedral", "donors": {"Cl": 1, "OH": 1, "H₂O": 6}, "free_energy_kJ_per_mol": 0}, {"form": "[ZrCl(OH)(H₂O)₅]²⁺", "spin": "singlet", "shape": "pentagonal bipyramidal", "donors": {"Cl": 1, "H₂O": 5, "OH": 1}, "free_energy_kJ_per_mol": 33}]}, "its_clusters_with_outer_waters": [{"hydrogen_bonds_given_to_the_outer_waters": 10, "hydrogen_bonds_taken_from_them": 2, "ωB97M-V_charge_on_them_e": 0.66, "B3LYP-D4_bonds_to_the_centre_Å": {"Cl": [2.556], "OH": [2.034], "H₂O": [2.223, 2.263, 2.273, 2.282, 2.333, 2.384]}, "ωB97M-V_chemical_potential_less_that_with_no_outer_waters_kJ_per_mol": -49.0}]}, {"species": "Cl⁻", "spin": "singlet", "ωB97M-V_most_negative_donor's_charge_e": -1.0, "ωB97M-V_levels_eV": {"highest filled": -8.9, "lowest empty": 2.17}, "ωB97M-V_dipole_D": 0.0, "ωB97M-V_SMD_solvation_energy_kJ_per_mol": -269.7, "CCSD_T1_diagnostic": 0.0066, "B3LYP-D4_zero_point_energy_kJ_per_mol": 0.0, "symmetry_number": 1, "its_clusters_with_outer_waters": [{"hydrogen_bonds_given_to_the_outer_waters": 0, "hydrogen_bonds_taken_from_them": 4, "ωB97M-V_charge_on_them_e": -0.25, "ωB97M-V_chemical_potential_less_that_with_no_outer_waters_kJ_per_mol": -32.2}, {"hydrogen_bonds_given_to_the_outer_waters": 0, "hydrogen_bonds_taken_from_them": 4, "ωB97M-V_charge_on_them_e": -0.27, "ωB97M-V_chemical_potential_less_that_with_no_outer_waters_kJ_per_mol": -30.5}, {"hydrogen_bonds_given_to_the_outer_waters": 0, "hydrogen_bonds_taken_from_them": 4, "ωB97M-V_charge_on_them_e": -0.26, "ωB97M-V_chemical_potential_less_that_with_no_outer_waters_kJ_per_mol": -31.9}]}, {"species": "[ZrCl₂(H₂O)₆]²⁺", "spin": "singlet", "coordination_number": 8, "shape": "dodecahedral", "bonds_to_the_centre": [{"donor": "Cl", "B3LYP-D4_lengths_Å": [2.473, 2.474], "ωB97M-V_bond_orders": [0.81, 0.81]}, {"donor": "H₂O", "B3LYP-D4_lengths_Å": [2.241, 2.245, 2.283, 2.288, 2.324, 2.333], "ωB97M-V_bond_orders": [0.39, 0.39, 0.38, 0.37, 0.33, 0.33]}], "ωB97M-V_charges_e": {"Zr": 1.6, "Cl, on average": -0.46, "H₂O, on average": 0.22}, "most_positive_proton": {"on": "O", "ωB97M-V_charge_e": 0.451, "B3LYP-D4_bond_length_Å": 0.972}, "ωB97M-V_levels_eV": {"highest filled": -10.788, "lowest empty": -0.107}, "ωB97M-V_dipole_D": 23.17, "ωB97M-V_SMD_solvation_energy_kJ_per_mol": -1040.3, "CCSD_T1_diagnostic": 0.0146, "B3LYP-D4_zero_point_energy_kJ_per_mol": 404.6, "symmetry_number": 1.0, "searched": {"relaxations by the learned potential": 264, "constitutions ranked by DFT": 18, "forms that DFT began to relax": 6}, "other_forms": [{"form": "[ZrCl₂(H₂O)₅]²⁺", "spin": "singlet", "shape": "pentagonal bipyramidal", "donors": {"Cl": 2, "H₂O": 5}, "free_energy_above_it_with_no_outer_waters_kJ_per_mol": {"ωB97M-V": 4.7, "PBE0-D3(BJ)": -2.8, "r²SCAN-D4": 2.8, "LC-ωPBE-D3(BJ)": -0.3}}], "B3LYP-D4_harmonic_wavenumbers_cm⁻¹": "46 79 110 124 150 167 175 192 193 199 207 216 226 237 244 250 258 268 270 283 290 304 310 322 336 340 360 388 402 408 428 473 520 634 642 662 700 748 792 1542 1547 1593 1594 1608 1633 3721 3722 3723 3724 3726 3728 3802 3803 3804 3805 3810 3810", "B3LYP-D4_atoms_Å": "Zr 0.000 0.000 0.000; Cl -2.384 -0.158 -0.644; Cl 0.861 -1.800 -1.461; O -1.160 0.370 1.990; O -0.534 -1.965 1.043; O 1.489 -0.259 1.655; O -0.182 1.064 -2.012; O 0.032 2.198 0.457; O 2.060 0.794 -0.727; H -0.863 -1.891 1.955; H 0.170 2.531 1.360; H -0.683 0.779 2.733; H 0.592 1.570 -2.314; H 2.476 1.535 -0.254; H 2.184 0.397 1.832; H 0.060 -2.733 1.004; H -0.980 1.559 -2.260; H 2.765 0.153 -0.921; H 0.422 2.846 -0.155; H -2.024 0.812 1.939; H 1.260 -0.680 2.502", "its_clusters_with_outer_waters": [{"hydrogen_bonds_given_to_the_outer_waters": 9, "hydrogen_bonds_taken_from_them": 1, "ωB97M-V_charge_on_them_e": 0.74, "B3LYP-D4_bonds_to_the_centre_Å": {"Cl": [2.508, 2.559], "H₂O": [2.18, 2.185, 2.271, 2.281, 2.289, 2.408]}, "ωB97M-V_chemical_potential_less_that_with_no_outer_waters_kJ_per_mol": -62.8}], "the_first_cluster's_B3LYP-D4_atoms_Å": "Zr 0.000 0.000 0.000; Cl -2.418 0.040 -0.662; Cl 0.773 -1.777 -1.672; O -1.095 0.280 1.981; O -0.689 -2.010 0.852; O 1.539 -0.541 1.454; O -0.096 1.165 -1.946; O 0.269 2.069 0.633; O 2.163 0.702 -0.794; H -1.223 -1.839 1.646; H 0.563 2.239 1.571; H -0.580 0.254 2.830; H 0.811 1.433 -2.176; H 2.712 1.096 -0.075; H 2.285 0.092 1.576; H -0.057 -2.746 1.096; H -0.640 2.007 -1.995; H 2.691 -0.021 -1.170; H 0.615 2.830 0.082; H -1.688 1.077 2.046; H 1.484 -1.113 2.278; O 1.604 -2.039 3.603; H 2.588 -2.081 3.729; H 1.346 -2.873 3.152; O -2.590 2.488 2.237; H -3.540 2.368 2.074; H -2.301 3.110 1.549; O -1.183 3.565 -2.111; H -0.400 3.962 -1.675; H -1.926 3.749 -1.516; O 3.117 -3.181 0.145; H 2.552 -2.687 -0.482; H 3.548 -2.491 0.674; O 0.271 0.228 4.321; H -0.257 0.207 5.133; H 0.730 -0.642 4.256; O 3.371 1.529 1.513; H 4.161 1.161 1.975; H 2.799 1.963 2.187; O 1.305 2.437 3.067; H 1.181 3.266 3.552; H 0.979 1.714 3.654; O 3.803 3.732 -0.216; H 4.311 3.411 -0.978; H 3.762 2.968 0.402; O 1.170 4.204 -0.651; H 2.154 4.068 -0.589; H 0.988 4.977 -0.095; O 4.298 -2.016 3.903; H 4.738 -2.787 3.514; H 4.724 -1.237 3.477; O 5.472 0.256 2.738; H 6.143 0.002 2.082; H 5.959 0.770 3.402; O 0.986 -3.916 1.676; H 1.807 -3.796 1.134; H 0.730 -4.847 1.591"}], "run_times": ["a search by a learned potential (OrbMol-v2, with a cheap continuum), with single points by B3LYP-D4 in C-PCM water in PySCF, 3 runs (3 to 25 atoms): 18 to 312 s each on 8 vCPUs (AMD EPYC, Intel Xeon).", "relaxation of the likeliest forms by B3LYP-D4 in C-PCM water, in PySCF, 4 runs (16 to 25 atoms): 102 to 874 s each on 8 vCPUs (AMD EPYC, Intel Xeon).", "a search by a learned potential (OrbMol-v2, with a cheap continuum), with single points and forces by B3LYP-D4 in C-PCM water in PySCF, 2 runs (24 to 25 atoms): 332 to 390 s each on 8 vCPUs (AMD EPYC, Intel Xeon).", "relaxation of the likeliest forms by B3LYP-D4 in C-PCM water, in PySCF (3 atoms): 17 s on 4 vCPUs (AMD EPYC).", "vibrations by B3LYP-D4 in C-PCM water, in PySCF (3 atoms): 5 s on 4 vCPUs (AMD EPYC).", "def2-TZVPD single points in PySCF, in four functionals in SMD water, and in ωB97M-V also in C-PCM and a vacuum, 11 runs (1 to 22 atoms): 9 to 722 s each on 4 vCPUs (AMD EPYC, Intel Xeon).", "vibrations by B3LYP-D4 in C-PCM water, in PySCF, 6 runs (16 to 22 atoms): 236 to 632 s each on 16 vCPUs (AMD EPYC, Intel Xeon).", "a search of outer waters by a learned potential (OrbMol-v2, with a cheap continuum), 6 runs (37 to 58 atoms): 419 to 1,163 s each on 32 vCPUs (AMD EPYC, Intel Xeon).", "relaxation with outer waters by B3LYP-D4 in C-PCM water, in PySCF, 9 runs (37 to 58 atoms): 310 to 1,300 s each on 16 vCPUs (AMD EPYC, Intel Xeon).", "a search of outer waters by a learned potential (OrbMol-v2, with a cheap continuum), with a closed-shell stand-in for the centre, 3 runs (55 to 58 atoms): 1,567 to 1,806 s each on 32 vCPUs (AMD EPYC).", "def2-TZVPD single points in PySCF, in three functionals in SMD water, 2 runs (57 to 58 atoms): 775 to 922 s each on 32 vCPUs (AMD EPYC).", "def2-TZVPD single points in PySCF, in three functionals in SMD water (55 atoms): 1,150 s on 16 vCPUs (Intel Xeon).", "vibrations with outer waters by B3LYP-D4 in C-PCM water, in PySCF, 9 runs (37 to 58 atoms): 642 to 2,838 s each on 32 vCPUs (AMD EPYC, Intel Xeon).", "single point by B3LYP-D4 in C-PCM water, in PySCF (1 atoms): 11 s on 4 vCPUs (AMD EPYC).", "def2-TZVPD single points in PySCF, in three functionals in SMD water, 3 runs (37 atoms): 535 to 639 s each on 8 vCPUs (AMD EPYC, Intel Xeon)."]}